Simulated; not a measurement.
{"formula": "Zr2WB6", "space_group": "P6/mmm", "property": "magnetic ground state among collinear orders", "method": {"name": "r²SCAN", "program": "dft", "known_error": "On metals with no moment on V to Ni or in an f shell in our tests, it told rightly whether a magnet has a net moment or is an antiferromagnet in 4 of 7, gave moments to 7 of 18 that have no magnetic order, and made weak magnets' moments several times too large. Its competing phases and elements may have used any of our builds. Put on one zero, their energies agreed within 0.13 meV per atom in nine of ten, but about one magnetic run in fifty ended in another state."}, "notes": ["The moments are spins alone, and a site's is that within a sphere whose radius is about 0.4 of its atom's shortest bond.", "The values with spin–orbit coupling rest on a further run, with no atom moved and the spins started along c. All the others leave it out.", "The magnetic orders were compared without spin–orbit coupling, which is strong on W, and can change which is lowest.", "r²SCAN can give a metal moments that are too large, or that the real one lacks, and can choose the wrong order."], "caution": "Some of these results are doubtful; see the notes after them.", "values": {"magnetic_order": "ferromagnetic", "kind_of_order_is_decided_in_this_method": false, "net_moment_μB_per_formula_unit": 0.48, "magnetisation_T": 0.064, "site_moments_μB": {"W": 0.31}, "spin_polarisation_at_fermi_level_percent": -7, "with_spin_orbit": {"sizes_of_spin_moments_μB": {"W": 0.3}, "net_spin_moment_μB_per_formula_unit": 0.46}, "without_it_on_the_same_k_points": {"sizes_of_spin_moments_μB": {"W": 0.32}, "net_spin_moment_μB_per_formula_unit": 0.5}, "list_of_orders": [{"order": "parallel spins", "energy_meV_per_magnetic_atom": 0}, {"order": "spins opposed in 2/3 of the W–W pairs at 5.37 Å", "energy_meV_per_magnetic_atom": 2.9}, {"order": "no moments", "energy_meV_per_magnetic_atom": 26}]}, "structure": {"cell": {"a": 5.379, "c": 3.487}, "sites": [["Zr", "2c", "1/3", "2/3", 0], ["W", "1a", 0, 0, 0], ["B", "6k", 0.3278, 0, 0.5]], "relaxed_in": "r²SCAN", "starting_structure": "a calculated one from the Alexandria database"}, "ground_state": {"method": "r²SCAN", "program": "dft", "energy_above_hull_meV_per_atom": 99}, "notes_on_the_results": {"notes": ["By their coarse meshes of k-points, the list's energies can be several meV off.", "The polarisation is averaged over about 0.1 eV, and is negative since it favours the minority spin.", "The magnetic order is undecided, since the lowest states are too close to rank with confidence. One of them has opposed spins and no net moment, and the values are for another.", "This is the lowest state found from six collinear starts. The list's distances and energies, per W, are from rougher runs with fewer k-points, on the structure relaxed from parallel spins. With the two compared states relaxed and with the full k-points, the best other state lies 3.9 meV per W higher."]}}